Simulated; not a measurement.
{"formula": "Zr2CrCoIr2Al2", "space_group": "P-4m2", "property": "optical response and colour of a metal", "method": {"name": "r²SCAN", "program": "dft", "known_error": "In our tests on 21 metals, its reflectance near 633 nm missed the measured one by 4 percentage points in the median, but by 19 to 28 in copper, TiN and AuAl₂, and in an earlier test by 38 in VN."}, "notes": ["The spectrum is that of independent particles, without local fields or spin–orbit coupling. The free electrons' damping isn't calculated, but taken as 0.1 eV. The transitions between bands are smeared by 0.1 eV, and their lifetimes, which would smooth peaks and dips, are left out.", "A reflectance is a flat surface's at normal incidence, and the colour is that of its mirror reflection in daylight. They and ε are means over polarisations. The film is free-standing and has that mean ε, and the sunlight is AM1.5G. The sphere is far smaller than the wavelength, and a value for a range is a mean over photon energy. The dip is the lowest clear local minimum from 390 to 750 nm, and its place is only rough.", "These are the figures of the magnetic order that is given, and can change much with that order. The plasma energy and colour can be far off if the moments are false.", "The lowest plasmon is taken as the first energy at which ε₁ rises through zero with an ε₂ under 2, or under 5 if that zero is sharp. The strongest peak of energy loss can lie far higher. Over 8 eV ε₁ often grazes zero, so the plasmon can be many eV wide, and another zero could have counted. Its energy hasn't been tested against measurement.", "The remaining notes are on the crystal's structure and ground state.", "r²SCAN puts the magnetic metals Cr, Fe and Co too low in energy beside many of their compounds, so one that has been made can seem unstable, most of all where that element is among its competing phases.", "r²SCAN can give a metal moments that are too large, or that the real one lacks, and can choose the wrong order."], "structure": {"cell": {"a": 4.418, "c": 6.367}, "sites": [["Zr", "2g", 0, 0.5, 0.2561], ["Cr", "1a", 0, 0, 0], ["Co", "1c", 0.5, 0.5, 0.5], ["Ir", "1b", 0.5, 0.5, 0], ["Ir", "1d", 0, 0, 0.5], ["Al", "2g", 0, 0.5, 0.7391]], "relaxed_in": "r²SCAN", "starting_structure": "a calculated one from the Open Quantum Materials Database"}, "values": {"unscreened_plasma_energy_of_free_electrons_eV": 1.84, "least_unscreened_plasma_energy_over_polarisations_eV": 1.0, "polarisation_of_plasmon_and_onset": "along c", "lowest_plasmon_eV": 18.07, "interband_onset_eV": null, "reflectance_percent": {"450 nm": 48, "550 nm": 46, "633 nm": 46, "650 nm": 46}, "permittivity_at_633_nm": {"ε1": 14, "ε2": 17}, "dip_in_reflectance": {"wavelength_nm": 600, "reflectance_percent": 45}, "interband_ε2": {"0.5 eV": 7.8, "0.75 eV": 12, "1 eV": 17, "1.25 eV": 21, "1.5 eV": 21, "2 eV": 17, "3 eV": 18, "5 eV": 14}, "colour_CIELAB": {"L*": 73, "a*": 1, "b*": -2, "C*": 2}, "sunlight_absorbed_by_an_opaque_piece_percent": 52, "daylight_through_a_10_nm_film_percent": 24, "width_of_hyperbolic_range_eV": 0.1, "absorption_of_a_small_sphere_in_water_um2_per_um3": {"400 to 700 nm": 8.3, "700 to 1350 nm": 3.3}, "mean_interband_ε2_from_800_to_2500_nm": 16}, "ground_state": {"method": "r²SCAN", "program": "dft", "energy_above_hull_meV_per_atom": 45, "magnetic_order": "ferrimagnetic"}, "notes_on_the_results": {"notes": ["The free electrons' plasma energy is 1.84 eV (1.0 across c and 2.9 along c). The plasmon is given for light polarised along c, where the crystal conducts best. That polarisation's ε₁ first rises through zero at 0.49 eV, but with an ε₂ of 11 that is too damped to count as a plasmon. The lowest zero that is sharp, or has little loss, is the plasmon at 18.07 eV.", "Up to 8 eV, the mean ε₂ of the transitions between bands has local peaks of 22 at 1.4 eV and 21 at 3.8 eV. For light polarised along c, the ε₂ of the transitions between bands is already over 1 at 0.3 eV, the lowest energy that is looked at, so no onset is given. A clear window, in which it stays under 1 just above the plasmon, is looked for only where the plasmon lies under 5 eV.", "At 633 nm, depending on the polarisation, it reflects 47% across c and 42% along c, a contrast of 5 points.", "The absorption of a small sphere of it in water has no strong, clear peak between 0.5 and 5 eV, but rises to 38 μm² per μm³ by 5 eV. The sphere's plasmon needs ε₁ near −3.5 and a small ε₂.", "From 0.3 eV, the lowest energy that is looked at, to 0.40 eV the crystal is hyperbolic: ε₁ is negative for one polarisation and positive for another, and in both larger in size than ε₂. The loss matters least at 0.30 eV, where ε is 25 + 8.0i across c and −51 + 29i along c. Its upper end is set by the negative ε₁, and just beyond it ε is −14 + 14i along c."]}, "run_times": {"this_property": ["r²SCAN single point with independent-particle optics (8 atoms, 720 k-points, 180-point k-mesh for the optics, 118 bands, k·p interpolation between the k-points, spin-polarised): 2.1 min on 4 vCPUs (AMD EPYC)."]}}